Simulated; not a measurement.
{"formula": "Cu2V2O7", "space_group": "P-1", "property": "phonon spectrum", "method": {"name": "harmonic phonons by finite displacements in r²SCAN", "program": "The DFT code for the forces and phonopy 4.13 for the interpolation, with our own scripts for the force constants and sums", "known_error": "In our tests of r²SCAN on magnetic insulators, mostly with a U, the highest optical frequency at Γ, without any longitudinal shift, was typically 1% from the measured one and at worst 35% (17 crystals), and the entropy, which lacks the spins' part, up to 22% too low (4)."}, "notes": ["The force constants are from frozen waves at 8 distinct wavevectors, on a superlattice that is at least 10 Å across.", "The LO–TO splitting is from Born charges and ε∞ found by perturbation theory with PBEsol+U, on the crystal as relaxed in PBEsol+U, with a U of 7 eV on Cu and 2.4 eV on V, so the longitudinal modes and the highest frequency are less sure than the rest.", "The optical frequencies at Γ are without the shift of the longitudinal modes.", "The sums over the modes are given whether or not the crystal survives to each temperature, and leave out anharmonicity, thermal expansion and the spins' part.", "An instability between the calculated wavevectors could be missed, as could a weak one to a uniform strain.", "The Debye temperature is that of a Debye spectrum with the same mean frequency, and can lie far from the usual one, which rests on the sound waves.", "The dispersion's lines are in the reciprocal axes of the conventional cell, and run from Γ up to the wave that doubles the primitive cell. A point with * is interpolated, which is least sure for the lowest branches, and can make a real mode imaginary. At ζ = 0 the longitudinal modes have their shift for that direction.", "Wavevectors q are in the reciprocal axes of the conventional cell.", "The remaining notes are on the crystal's structure and ground state.", "A real form can lie above another if it is made at high pressure or temperature. DFT can also misrank two forms, as r²SCAN puts rutile above anatase, and hcp Co above bcc.", "r²SCAN can choose the wrong magnetic order, or give one to a crystal that really has none."], "caution": "The crystal's structure or ground state is in some doubt; see the notes after the results.", "values": {"has_imaginary_modes": false, "highest_frequency_cm-1": 985, "optical_frequencies_at_gamma_cm-1": [81, 84, 97, 100, 110, 111, 125, 133, 137, 141, 158, 158, 162, 180, 184, 193, 202, 203, 209, 236, 244, 246, 251, 253, 258, 280, 281, 293, 300, 304, 323, 328, 337, 338, 343, 356, 363, 388, 389, 412, 421, 427, 441, 455, 470, 479, 489, 536, 538, 696, 710, 715, 790, 791, 810, 813, 855, 864, 888, 892, 923, 930, 954], "highest_longitudinal_frequency_at_gamma_cm-1": 985, "frequencies_at_zone_boundary_cm-1": {"q = (0, 0, 1/2)": [45, 53, 63, 63, 85, 90, 99, 102, 111, 122, 127, 134, 140, 158, 165, 170, 183, 185, 196, 200, 206, 212, 217, 236, 247, 250, 259, 269, 279, 281, 297, 299, 317, 319, 330, 337, 340, 347, 352, 360, 377, 392, 418, 424, 427, 438, 456, 468, 479, 490, 535, 540, 701, 704, 753, 771, 810, 811, 843, 853, 883, 892, 918, 924, 951, 953], "q = (0, 1/2, 0)": [56, 69, 82, 82, 87, 92, 99, 102, 115, 124, 133, 142, 147, 149, 154, 171, 172, 186, 192, 199, 201, 217, 232, 245, 248, 254, 268, 273, 274, 277, 282, 294, 315, 316, 330, 334, 340, 347, 370, 370, 378, 387, 414, 421, 430, 446, 456, 466, 468, 498, 527, 528, 714, 722, 768, 787, 801, 812, 820, 876, 878, 900, 901, 913, 930, 972], "q = (0, 1/2, 1/2)": [65, 65, 78, 79, 95, 98, 107, 111, 117, 122, 124, 138, 148, 149, 162, 164, 172, 172, 185, 210, 213, 216, 221, 233, 246, 251, 261, 274, 283, 285, 293, 300, 313, 320, 322, 338, 354, 355, 356, 361, 368, 387, 417, 420, 434, 444, 457, 466, 470, 497, 521, 536, 711, 715, 764, 787, 803, 834, 838, 843, 886, 891, 906, 910, 942, 962], "q = (1/2, 0, 1/2)": [68, 77, 79, 94, 97, 99, 105, 119, 123, 123, 130, 136, 140, 142, 161, 162, 168, 174, 192, 195, 204, 212, 218, 224, 229, 251, 259, 259, 287, 288, 298, 303, 308, 324, 324, 332, 343, 346, 353, 371, 373, 377, 406, 425, 439, 440, 451, 472, 487, 497, 531, 538, 712, 717, 722, 800, 816, 828, 843, 847, 884, 889, 912, 914, 929, 950], "q = (1/2, 0, 0)": [68, 69, 86, 88, 96, 100, 102, 107, 118, 119, 129, 135, 137, 144, 164, 168, 175, 177, 194, 196, 216, 219, 220, 228, 235, 235, 259, 262, 278, 278, 297, 312, 312, 316, 326, 331, 340, 346, 358, 369, 370, 383, 404, 430, 434, 448, 452, 466, 487, 494, 530, 539, 702, 718, 756, 767, 824, 825, 840, 872, 872, 885, 913, 913, 936, 945], "q = (1/2, 1/2, 0)": [73, 78, 83, 95, 99, 101, 103, 106, 108, 121, 141, 143, 152, 155, 155, 169, 175, 181, 185, 199, 204, 218, 220, 237, 248, 253, 256, 270, 280, 281, 286, 294, 302, 310, 323, 330, 342, 353, 355, 364, 384, 385, 410, 423, 439, 446, 449, 457, 471, 497, 535, 552, 708, 708, 755, 769, 811, 828, 830, 851, 886, 889, 911, 919, 931, 946], "q = (1/2, 1/2, 1/2)": [75, 78, 87, 91, 100, 103, 104, 109, 114, 121, 133, 135, 145, 158, 159, 167, 169, 182, 198, 206, 218, 219, 221, 225, 234, 246, 258, 260, 276, 277, 296, 299, 308, 322, 324, 331, 338, 344, 363, 366, 374, 385, 412, 426, 432, 445, 453, 455, 473, 496, 541, 545, 704, 718, 741, 791, 800, 813, 851, 857, 880, 882, 913, 922, 930, 945]}, "dispersion_cm-1": {"(ζ, 0, 0)": {"ζ = 0": [0, 0, 0, 82, 84, 97, 100, 110, 112, 125, 133, 137, 141, 158, 159, 162, 180, 184, 193, 203, 209, 209, 237, 244, 247, 251, 253, 258, 280, 282, 293, 300, 305, 324, 328, 337, 338, 343, 357, 363, 389, 392, 412, 421, 427, 441, 455, 479, 479, 489, 538, 539, 698, 710, 737, 790, 798, 810, 855, 862, 873, 888, 923, 923, 948, 954], "ζ = 1/4*": [48, 55, 75, 82, 92, 99, 99, 110, 119, 124, 131, 135, 145, 151, 153, 169, 172, 176, 190, 195, 205, 213, 221, 236, 238, 240, 267, 269, 272, 283, 300, 311, 311, 317, 328, 332, 340, 352, 359, 364, 368, 386, 411, 426, 435, 438, 456, 475, 479, 494, 533, 539, 700, 715, 743, 778, 806, 828, 846, 867, 874, 887, 917, 920, 944, 946], "ζ = 1/2": [68, 69, 86, 88, 96, 100, 102, 107, 118, 119, 129, 135, 137, 144, 164, 168, 175, 177, 194, 196, 216, 219, 220, 228, 235, 235, 259, 262, 278, 278, 297, 312, 312, 316, 326, 331, 340, 346, 358, 369, 370, 383, 404, 430, 434, 448, 452, 466, 487, 494, 530, 539, 702, 718, 756, 767, 824, 825, 840, 872, 872, 885, 913, 913, 936, 945]}, "(0, ζ, 0)": {"ζ = 0": [0, 0, 0, 83, 84, 97, 105, 110, 112, 125, 133, 141, 144, 158, 160, 162, 180, 184, 193, 202, 203, 209, 236, 244, 246, 251, 253, 262, 280, 282, 298, 300, 305, 328, 328, 337, 338, 343, 357, 363, 389, 389, 412, 421, 427, 441, 456, 471, 479, 495, 536, 538, 710, 715, 773, 790, 791, 810, 813, 855, 888, 892, 896, 923, 954, 977], "ζ = 1/4*": [42, 45, 63, 75, 91, 93, 100, 109, 117, 119, 130, 138, 143, 157, 159, 163, 172, 186, 196, 201, 209, 226, 231, 232, 248, 250, 261, 268, 272, 289, 292, 294, 305, 323, 332, 336, 338, 348, 362, 365, 382, 390, 417, 421, 426, 440, 457, 468, 476, 497, 530, 534, 712, 719, 770, 788, 797, 805, 822, 862, 885, 895, 898, 921, 941, 975], "ζ = 1/2": [56, 69, 82, 82, 87, 92, 99, 102, 115, 124, 133, 142, 147, 149, 154, 171, 172, 186, 192, 199, 201, 217, 232, 245, 248, 254, 268, 273, 274, 277, 282, 294, 315, 316, 330, 334, 340, 347, 370, 370, 378, 387, 414, 421, 430, 446, 456, 466, 468, 498, 527, 528, 714, 722, 768, 787, 801, 812, 820, 876, 878, 900, 901, 913, 930, 972]}, "(0, 0, ζ)": {"ζ = 0": [0, 0, 0, 84, 89, 97, 100, 110, 111, 125, 133, 137, 141, 158, 162, 167, 182, 184, 197, 202, 203, 209, 236, 244, 246, 251, 253, 263, 280, 283, 293, 300, 305, 323, 328, 337, 339, 343, 359, 363, 389, 393, 412, 422, 427, 441, 455, 470, 479, 489, 537, 538, 697, 710, 744, 790, 800, 810, 843, 855, 888, 888, 921, 923, 954, 960], "ζ = 1/4*": [26, 31, 49, 81, 82, 89, 95, 109, 114, 128, 132, 135, 136, 159, 165, 168, 183, 184, 190, 199, 204, 218, 227, 239, 242, 253, 254, 269, 275, 287, 294, 299, 310, 322, 332, 334, 340, 343, 358, 362, 382, 394, 416, 423, 427, 440, 456, 469, 479, 490, 536, 539, 698, 707, 748, 780, 806, 810, 843, 854, 885, 891, 919, 924, 952, 956], "ζ = 1/2": [45, 53, 63, 63, 85, 90, 99, 102, 111, 122, 127, 134, 140, 158, 165, 170, 183, 185, 196, 200, 206, 212, 217, 236, 247, 250, 259, 269, 279, 281, 297, 299, 317, 319, 330, 337, 340, 347, 352, 360, 377, 392, 418, 424, 427, 438, 456, 468, 479, 490, 535, 540, 701, 704, 753, 771, 810, 811, 843, 853, 883, 892, 918, 924, 951, 953]}}, "density_of_states": {"bin_width_cm-1": 50, "percent_of_modes": [1, 9, 11, 10, 9, 9, 9, 7, 6, 6, 3, 0, 0, 0, 4, 3, 4, 4, 5, 1]}, "mean_frequency_cm-1": 387, "mean_frequency_by_element_cm-1": {"Cu": 198, "V": 404, "O": 435}, "debye_temperature_of_the_mean_frequency_K": 742, "widest_gap_cm-1": 144, "branch_groups": [{"branches": 50, "range_cm-1": [0, 499], "kinetic_energy_percent": {"O": 60, "Cu": 24, "V": 16}}, {"branches": 2, "range_cm-1": [521, 552], "kinetic_energy_percent": {"O": 53, "V": 45}}, {"branches": 14, "range_cm-1": [696, 985], "kinetic_energy_percent": {"O": 78, "V": 22}}], "zero_point_energy_meV_per_atom": 71.9, "vibrational_free_energy_meV_per_atom": {"50 K": 72, "100 K": 70, "200 K": 60, "298 K": 43, "600 K": -44, "1000 K": -214}, "vibrational_entropy_J_per_K_mol_atoms": {"50 K": 1.5, "100 K": 5.3, "200 K": 13.3, "298 K": 20.0, "600 K": 34.5, "1000 K": 46.5}, "isochoric_heat_capacity_J_per_K_mol_atoms": {"50 K": 3.2, "100 K": 8.2, "200 K": 14.9, "298 K": 18.4, "600 K": 22.7, "1000 K": 24.0}, "isochoric_specific_heat_at_298_K_J_per_g_K": 0.594, "mean_on_site_force_constant_N_per_m": {"Cu": 203, "V": 724, "O": 247}, "rms_displacement_along_one_axis_at_298_K_Å": {"Cu": 0.095, "V": 0.078, "O": 0.107}, "rms_displacement_along_one_axis_at_0_K_Å": {"Cu": 0.044, "V": 0.039, "O": 0.062}, "rms_displacement_by_axis_at_298_K_Å": {"Cu": {"a": 0.088, "b": 0.102, "c": 0.097}, "V": {"a": 0.079, "b": 0.08, "c": 0.078}, "O": {"a": 0.106, "b": 0.107, "c": 0.109}}}, "structure": {"cell": {"a": 5.048, "b": 5.821, "c": 9.402, "alpha": 99.44, "beta": 97.53, "gamma": 97.27}, "sites": [["Cu", "2i", 0.2177, 0.3502, 0.4957], ["Cu", "2i", 0.2317, 0.3524, 0.9886], ["V", "2i", 0.2117, 0.7628, 0.802], ["V", "2i", 0.3342, 0.8317, 0.2818], ["O", "2i", 0.0558, 0.189, 0.1187], ["O", "2i", 0.0848, 0.6786, 0.1496], ["O", "2i", 0.1141, 0.6198, 0.6221], ["O", "2i", 0.2275, 0.044, 0.3914], ["O", "2i", 0.3995, 0.0427, 0.8083], ["O", "2i", 0.41, 0.5986, 0.8963], ["O", "2i", 0.4534, 0.6354, 0.38]], "relaxed_in": "r²SCAN", "starting_structure": "a measured one from the Crystallography Open Database"}, "ground_state": {"method": "r²SCAN", "program": "dft", "energy_above_hull_meV_per_atom": 6, "magnetic_order": "antiferromagnetic"}, "notes_on_the_results": {"notes": ["The zone's boundary is listed only where a wave doubles the cell. The softest mode there has 37% of its kinetic energy on O, 34% on V and 29% on Cu.", "The forces are those of its calculated antiferromagnetic order at 0 K.", "The remaining notes are on the crystal's structure and ground state.", "The crystal lies 6 meV per atom above another structure of this formula, a measured one (COD 9009357) in space group C2/c.", "Without a U, the gap in r²SCAN of a compound with moments on an open d shell can be several times too narrow."]}, "run_times": {"this_property": ["r²SCAN single point, 298 runs (spin-polarised): from 33 s (22 atoms, 96 k-points) to 2.2 min (44 atoms, 48 k-points) on 16 vCPUs, summing to 7.1 h.", "PBEsol+U single point, 4 runs (22 atoms, spin-polarised): from 18 s (24 k-points, light settings) to 51 s (40 k-points) on 4 vCPUs (AMD EPYC), summing to 2.0 min.", "PBEsol+U single point (22 atoms, 160 k-points, spin-polarised): 39 s on 16 vCPUs (AMD EPYC).", "PBEsol+U search for the lowest filling of the orbitals, 2 runs (22 atoms, 12 k-points, spin-polarised, light settings): 21 to 46 s each on 4 vCPUs (AMD EPYC).", "PBEsol+U relaxation (22 atoms, 40 k-points, spin-polarised, 8 steps): 36 s on 16 vCPUs (AMD EPYC).", "PBEsol+U single point with band energies, 3 runs (22 atoms, 160 k-points, spin-polarised): from 49 s (bands at 15 k-points) to 92 s (bands at 159 k-points) on 16 vCPUs (AMD EPYC), summing to 3.2 min.", "PBEsol+U DFPT permittivity and Born charges with their ground state (22 atoms, 72 k-points, 192-point k-mesh for the field's response in a reduced basis, spin-polarised): 17 min on 16 vCPUs (AMD EPYC).", "phonopy, phonon spectrum and thermal properties from given force constants (22 atoms): 9 s on 4 vCPUs (AMD EPYC).", "phonopy, phonon density of states from given force constants (22 atoms): 4 s on 4 vCPUs (AMD EPYC).", "phonopy, phonon dispersion from given force constants (22 atoms): 2 s on 4 vCPUs (AMD EPYC).", "Together these used 119 vCPU-hours."]}}